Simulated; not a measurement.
{"formula": "Na2Mg(CO3)2", "space_group": "R-3", "property": "relaxed structure and ground state", "method": {"name": "RPBE", "program": "dft", "in_general": "The crystal is relaxed with density functional theory in a plane-wave PAW code, using RPBE, a GGA functional, with spin. DFT starts from a learned potential's guess (PET-MAD or PET-OMat) where that lies near the starting structure, and from the starting structure too where the guess goes far. A few collinear magnetic orders are tried wherever a moment survives, and the relaxation keeps the starting symmetry unless such an order lowers it. All this is at 0 K, for perfectly ordered crystals, without zero-point energy, spin–orbit coupling, a Hubbard U or long-range dispersion forces."}, "values": {"volume_Å3_per_atom": 11.55, "density_g_per_cm3": 2.49, "formation_energy_eV_per_atom": -1.756, "band_gap_eV": 4.51, "least_direct_gap_eV": 4.53, "magnetic_order": "none"}, "structure": {"cell": {"a": 5.063, "c": 17.171}, "sites": [["Na", "6c", 0, 0, 0.2051], ["Mg", "3a", 0, 0, 0], ["C", "6c", 0, 0, 0.4083], ["O", "18f", 0.0457, 0.4588, 0.2571]], "relaxed_in": "RPBE", "starting_structure": "a measured one from the Crystallography Open Database", "before_relaxation": {"space_group": "R-3", "cell": {"a": 4.942, "c": 16.406}, "sites": [["Na", "6c", 0, 0, 0.196], ["Mg", "3a", 0, 0, 0], ["C", "6c", 0, 0, 0.41], ["O", "18f", 0.0403, 0.4657, 0.2567]]}}, "measured": ["Measured at an unlisted temperature: a = 4.942 Å and c = 16.406 Å (American Mineralogist 58, 211, 1973; COD 9000298). The relaxed volume is 9.8% larger. In the measured cell, the relaxed fractional coordinates put every atom within 0.15 Å of its measured place. One Na atom's 3 nearest Na in the measured crystal lie at a mean of 3.01 Å, and in the relaxed one the same atoms lie at a mean of 3.21 Å. Either the calculation or the measurement may be at fault, since published coordinates are often much less sure than the cell."], "notes_on_the_results": {"notes": ["Relaxed Na₂Mg(CO₃)₂: space group R-3, 11 atoms in the primitive cell, 11.55 Å³ per atom, 2.49 g/cm³", "Neighbours: Na has 9 O (3 at 2.39, 3 at 2.79 and 3 at 3.00 Å). Mg has 6 O at 2.14 Å [MgO₆ octahedron, angles 86 to 94°]. C has 3 O at 1.30 Å. O has 1 C at 1.30 Å, 1 Mg at 2.14 Å and 3 Na (1 at 2.39, 1 at 2.79 and 1 at 3.00 Å). The shortest Na–C distance is 3.06 Å, Na–Na 3.21 Å and Na–Mg 3.52 Å.", "The strongest bonds, judged by their lengths, form a three-dimensional network, which would be layers without the Na–O bonds of 2.79 Å or more.", "Formation energy: −1.756 eV per atom, from bcc Na (space group Im-3m), hcp Mg (space group P6_3/mmc), graphite (space group P6_3/mmc) and O₂ molecules.", "Magnetism: no moments survive from a start with parallel spins.", "Band gap (RPBE): 4.51 eV, indirect, from the zone-boundary point k = (0.5, 0, 0.5) to Γ. The least direct gap is 4.53 eV, at Γ. Here k is in the reciprocal axes of the conventional cell."]}, "run_times": {"this_calculation": ["RPBE single point, 2 runs (11 atoms): 7 s (320 k-points) and 9 s (98 k-points, spin-polarised) on 4 vCPUs (Intel Xeon).", "RPBE relaxation, 2 runs (11 atoms): 6 s (81 k-points, 2 steps) and 9 s (98 k-points, 8 steps) on 4 vCPUs (Intel Xeon).", "RPBE single point with band energies, 2 runs (11 atoms, 81 k-points): 6 s (bands at 32 k-points) and 7 s (bands at 91 k-points) on 4 vCPUs (Intel Xeon).", "Together these used 2.9 vCPU-minutes."]}}